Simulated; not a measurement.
{"property": "capture of carriers at a defect's level", "host": "β-Si₃N₄", "formula": "Si3N4", "space_group": "P6_3/m", "defect": "Al on a site of Si next to a vacancy of N", "symbol": "Al_Si–v_N", "level": "(+1/0)", "lies_on": "site 1 of N's 2 kinds (3 Si at a mean 1.73 Å in the crystal)", "series": ["Capture at the levels of Al_Si–v_N in β-Si₃N₄", "Capture at the (+1/0) level of Al_Si in β-Si₃N₄, alone and with a neighbouring defect", "Capture at the (+1/0) level of v_N in β-Si₃N₄, alone and with a neighbouring defect"], "method": "Every value is calculated by DFT, and not measured, in our plane-wave PAW DFT code. Each is under its method's name: the screened hybrid HSE06; DD-r²SCAN, which is r²SCAN with a share of 1/ε∞ = 0.248 of unscreened exact exchange; the middle-range hybrid HISS; or plain r²SCAN, whose gap is too narrow. The cell has 168 sites, on r²SCAN's lattice, with one mean-value k-point and smooth cutoffs centred on 480 eV (HSE06 and HISS) and 510 eV (DD-r²SCAN and r²SCAN). Each charge's start came from a search of many sites, shapes and spins in r²SCAN and HSE06, on an earlier build. HSE06 relaxed those starts. To find two states that a downhill path joins, one charge's structure is then given the other charge and relaxed. Each method relaxed both states at those spins, and followed each along the line through the minima, with closed shells kept unpolarised. Lower electronic states were searched for at both minima's structures, and not at the other points. The points take a looser SCF tolerance than the default, which moved a test's energy by under 0.2 meV. Where the carrier leaves its orbital on the defect, the difference of the two curves is extended as a straight line. Levels have Kumagai and Oba's correction (Phys. Rev. B 89, 195205), and count from that method's own band edges. The ions beyond the cell are added, as a second vibration that a point charge displaces, to the relaxation energies, Huang–Rhys factors, light, barriers and cross-sections. Cross-sections follow Alkauskas, Yan and Van de Walle (Phys. Rev. B 90, 075202), on each method's anharmonic curves. All take HSE06's electron–phonon coupling with the bands within 26 meV of the edge, uncorrected for the cell's charge, and a point charge's Sommerfeld factor at HSE06's harmonic mean mass. That analysis is by our own code. There is no spin–orbit coupling, dispersion term, vibrational entropy or narrowing of the gap by vibrations.", "lab_check": {"result": "This kind missed most of the marks that were set before it was compared with measurements. Only its levels passed. The figures are HSE06's, mostly for Si, Ge and GaN, and no gate oxide or silicon nitride was checked.", "levels": "Passed in HSE06 and DD-r²SCAN, and missed in the other two. 55 of 57 were found, and missed by 0.13 eV on average (10% of the gap), and by up to 0.67. DD-r²SCAN's missed by 0.13, HISS's by 0.18 and r²SCAN's by 0.28. Differences within a host missed by 0.14 eV, which is 90% of their mean size, though those over 0.2 eV had the right sign in 93% of pairs. The only three in oxides (Ga₂O₃ and ZnO) were all about 0.4 eV too shallow (34 to 71% of their depth). HSE06's gaps of GaN and AlN are 8% too narrow, and the other hybrids' 5 to 16% too wide. Oxides' gaps may be further off.", "relaxation_energies": "Missed. 20 were too large by 0.17 eV on average (53% of the measured mean), as an offset and not a factor, and the other hybrids' were larger still. In GaN about 0.07 eV of that comes from how the measured ones are defined. Changes within a host were good to 28%, and those over 0.1 eV had the right sign in 96% of pairs. Ten phonon energies were 37% too low, largely as they leave out the ions beyond the cell.", "light": "Missed. All 16 energies were too low, by 0.45 eV on average (17%; DD-r²SCAN's missed by 12% and HISS's by 11%) and by up to 1.3 in ZnO, though changes over 0.2 eV within a host all had the right sign. Ten widths in GaN were within 11% on average, but their order was unreliable.", "cross_sections": "Missed badly. 30 of 44 got a value. The 16 that release under three times their relaxation energy were off by a median factor of 10, and by up to 10⁵. The other 14 were off by a median factor of about 6,000, and by up to 10¹⁰ or more, nearly all too low, as were all 7 at attractive centres.", "barriers": "Missed. The cross-sections' own had a value for only 11, which missed by 0.02 eV on average, or as much as their size. Of the 16 classical barriers on the curves, 8 were under 0.1 eV, and the rest were 0.12 to 2.3 eV. So a high barrier or a small cross-section here doesn't show that the real capture is slow."}, "known_error": "A random sample, of 69 levels of 25 defects, was repeated in HSE06 in a cell about twice as large, at one k-point. In gaps over 2 eV the levels moved by 0.3% of the gap on average, the relaxation energies by 1.5% of their mean and the barriers by 5% of theirs. In narrower gaps those were 1.3%, 7% and 27%, the last mostly in a few cases. Cross-sections typically moved under twofold, but at worst by over 10⁵ (in Ge). By the later, fuller set of those repeats, about one in nine distances between the minima, and one in seven Huang–Rhys factors, moved by 10% or more. Searching 26 crossings in all coordinates changed their barriers by about 20% of their mean, and lowered 5 by over 0.1 eV. In a small cell, VASP's HSE06 repeated 172 sums of the two relaxation energies to 0.3% of their mean in the wider gaps, and to 0.5% in the narrower. In one more it ended in another electronic state, and was 55% higher. A barrier that rests on an extended curve is rough. Searching 61 defects again, with three times the random moves, found a lower state at 7 of their 183 stable charges (4%).", "definitions": "Q is the mass-weighted distance along the straight line from the higher charge's minimum (x = 0) to the lower's (x = 1). A charge's relaxation energy is its energy at the other's structure above its own minimum. Its phonon energy is from the cell's curvature along Q about that minimum, and its Huang–Rhys factor counts the phonons in its relaxation. A barrier on the curves is the least classical energy at which the two states meet, with the carrier at its band's edge. Tunnelling or a crossing off the line can make a real activation energy far lower, and a repulsive centre's field adds to it. Marcus's is (released − λ)²/4λ, for the mean relaxation energy λ, where the two are within twofold. A capture is inverted if it releases more than the final charge's relaxation energy. Light's energies are vertical ones, between the level and that band's edge. They're given where they lie in the gap and both charges keep the carrier on the defect, and don't show that it glows. A width is at half height, for a Gaussian. It takes one vibration along the line for all those in the cell, and so is narrower than they would give wherever soft and stiff ones both take part. A cross-section is for direct capture by many phonons alone, into one final structure, and is the coefficient over √(3kT/m), with the density-of-states mass. It leaves out capture through excited or hydrogen-like states, other vibrations, Auger capture and light, so a real one can be far larger. The carrier is taken to be in its band, though many oxides trap holes by themselves. A host's atom between the sites, with an empty site beside it, has sometimes just swung aside by about 1 Å, with its bonds whole. A small v is a vacancy.", "notes_with_values_in_HSE06_unless_they_name_another_method": ["Some of these results are doubtful; see the notes after them."], "band_gap_eV": {"HSE06": 5.77, "DD-r²SCAN": 6.95, "HISS": 6.62, "r²SCAN": 4.99}, "level_above_valence_band_eV": {"HSE06": 0.49, "DD-r²SCAN": 1.18, "HISS": 1.12, "r²SCAN": -0.06}, "distance_between_the_minima_u½Å": {"HSE06": 2.91, "DD-r²SCAN": 3.0, "HISS": 3.18, "r²SCAN": 2.82}, "longest_move_of_an_atom_Å": {"HSE06": 0.29, "DD-r²SCAN": 0.32, "HISS": 0.41, "r²SCAN": 0.28}, "part_of_each_relaxation_energy_from_ions_beyond_the_cell_eV": 0.21, "states": [{"charge": 1, "net_spin_μB": 1, "structure_in_HSE06": "One Al lies 0.32 Å from a 4-fold site of Si, with 3 N at 1.77 Å.", "relaxation_is_a_rough_one_from_an_extended_curve_in": "HSE06, DD-r²SCAN and r²SCAN", "relaxation_energy_eV": {"HSE06": 1.25, "DD-r²SCAN": 1.46, "HISS": 1.51, "r²SCAN": 1.19}, "phonon_energy_meV": {"HSE06": 32, "DD-r²SCAN": 33, "HISS": 31, "r²SCAN": 31}, "Huang_Rhys_factor": {"HSE06": 34.0, "DD-r²SCAN": 40.0, "HISS": 44.0, "r²SCAN": 33.0}}, {"charge": 0, "net_spin_μB": 0, "structure_in_HSE06": "One Al lies on a 4-fold site of Si, with 3 N at 1.81 Å. A 3-fold site of N is empty, 1.76 Å from the Al.", "relaxation_energy_eV": {"HSE06": 1.66, "DD-r²SCAN": 1.74, "HISS": 1.88, "r²SCAN": 1.56}, "phonon_energy_meV": {"HSE06": 42, "DD-r²SCAN": 42, "HISS": 43, "r²SCAN": 42}, "Huang_Rhys_factor": {"HSE06": 36.0, "DD-r²SCAN": 38.0, "HISS": 41.0, "r²SCAN": 34.0}}], "electron_capture": {"reaction": "Al_Si–v_N(+1) + e⁻ → Al_Si–v_N(0)", "centre": "attractive", "energy_released_eV": {"HSE06": 5.28, "DD-r²SCAN": 5.77, "HISS": 5.51, "r²SCAN": 5.04}, "barrier_rests_on_an_extended_curve_in": "HSE06, DD-r²SCAN, HISS and r²SCAN", "barrier_on_the_curves_eV": {"DD-r²SCAN": "over 2.5"}, "Marcus's_barrier_eV": {"HSE06": "over 2.5", "DD-r²SCAN": "over 2.5", "HISS": 2.14, "r²SCAN": 2.45}, "emitted_light_eV": {"HSE06": 3.62, "DD-r²SCAN": 4.03, "HISS": 3.63, "r²SCAN": 3.48}, "its_width_at_0_K_eV": {"HSE06": 0.66, "DD-r²SCAN": 0.67, "HISS": 0.68, "r²SCAN": 0.65}, "doubts_on_the_cross_section": "In HSE06 the capture releases over three times its relaxation energy, where one vibration gives far too little, and other routes usually take over. An attractive centre often captures much faster through its hydrogen-like states.", "direct_multiphonon_cross_section_at_300_K_cm²": {"HSE06": "under 1e-24", "DD-r²SCAN": "under 1e-24", "HISS": "under 1e-24", "r²SCAN": "under 1e-24"}, "in_HSE06": {"coupling_eV_per_u½Å": 0.021, "coupling_taken_at": "Al_Si–v_N(+1)", "Sommerfeld_factor_at_300_K": 14.0}}, "hole_capture": {"reaction": "Al_Si–v_N(0) + h⁺ → Al_Si–v_N(+1)", "centre": "neutral", "energy_released_eV": {"HSE06": 0.49, "DD-r²SCAN": 1.18, "HISS": 1.12, "r²SCAN": -0.06}, "barrier_rests_on_an_extended_curve_in": "DD-r²SCAN, HISS and r²SCAN", "barrier_on_the_curves_eV": {"DD-r²SCAN": 0.02, "HISS": 0.04}, "Marcus's_barrier_eV": {"HSE06": 0.16, "DD-r²SCAN": 0.03, "HISS": 0.05, "r²SCAN": 0.37}, "absorbed_light_that_frees_the_carrier_eV": {"HSE06": 2.15, "DD-r²SCAN": 2.92, "HISS": 3.0, "r²SCAN": 1.51}, "direct_multiphonon_cross_section_at_300_K_cm²": {"HSE06": 4.6e-18, "DD-r²SCAN": 4.8e-16, "HISS": 2.6e-16, "r²SCAN": 5.3e-22}, "its_range_among_the_hybrids_in_decades": 2.0, "in_HSE06": {"coupling_eV_per_u½Å": 0.0069, "coupling_taken_at": "Al_Si–v_N(+1)", "Sommerfeld_factor_at_300_K": 1.0, "coefficient_at_300_K_cm³_per_s": 5.3e-11, "cross_section_cm²": {"150 K": 9e-19, "450 K": 1.1e-17}, "its_activation_energy_near_300_K_eV": 0.06}}, "agreement_between_methods": {"the_level_lies": {"in the gap's lower half": "HSE06, DD-r²SCAN and HISS", "outside the gap": "r²SCAN"}, "the_lower_barrier_on_the_curves_is": {"the hole's": "HSE06, DD-r²SCAN, HISS and r²SCAN"}, "the_electron's_capture_is": {"inverted": "HSE06, DD-r²SCAN, HISS and r²SCAN"}, "the_hole's_capture_is": {"not inverted": "HSE06, DD-r²SCAN, HISS and r²SCAN"}, "range_of_λ_among_the_hybrids_as_percent_of_its_mean": 15}, "atoms_in_HSE06": {"orbital_that_takes_the_carrier": "By Löwdin's projections at x = 0.5 and one k-point, which can make like atoms differ, it has 21% on Si1 (mostly p), 21% on Si2 (mostly p), 10% on Al1 (mostly p), 8% on N5 (mostly p) and 6% on N4 (mostly p), and 3% on the half of the atoms that is furthest from the defect.", "bonds_and_near_distances_that_change_most_Å_from_+1_to_0": ["Si2–Si1 3.372 → 2.846", "Si1–Al1 3.451 → 2.961", "Si2–Al1 3.497 → 3.007", "Si1–N4 1.691 → 1.751", "Si2–N7 1.690 → 1.736", "Si2–N6 1.690 → 1.736", "Si2–N5 1.687 → 1.732", "Si1–N9 1.691 → 1.733", "Si1–N8 1.691 → 1.733"], "shortest_distances_between_a_vacancy's_neighbours_Å": ["Si–Si 3.37 → 2.85 (3.00 in the perfect crystal)", "Si–Al 3.45 → 2.96 (3.00 in the perfect crystal)", "Si–Al 3.50 → 3.01 (3.00 in the perfect crystal)"], "columns": "atom | place at x = 0, in Å from the defect's middle | move to x = 1, in Å | moments at x = 0 and 1, in μB | Bader charges likewise", "nearest_atoms": ["Al1 | -0.81 0.62 0.00 | 0.25 -0.16 0.00 | 0.09 0.00 | 2.43 2.43", "N1 | -2.01 -0.68 0.00 | 0.03 0.02 0.00 | 0.02 0.00 | -2.41 -2.40", "N2 | -0.57 1.44 1.56 | 0.02 -0.03 -0.02 | 0.01 0.00 | -2.42 -2.41", "N3 | -0.57 1.44 -1.56 | 0.02 -0.03 0.02 | 0.01 0.00 | -2.42 -2.41", "Si1 | 2.60 0.13 0.00 | -0.25 -0.16 0.00 | 0.25 0.00 | 2.72 2.33", "Si2 | 0.60 -2.58 0.00 | 0.04 0.28 0.00 | 0.23 0.00 | 2.75 2.39", "N4 | 2.21 1.78 0.00 | -0.04 -0.06 0.00 | 0.05 0.00 | -2.38 -2.37", "N5 | 2.21 -3.06 0.00 | -0.01 0.03 0.00 | 0.06 0.00 | -2.38 -2.38", "N6 | -0.20 -2.87 -1.46 | 0.01 0.07 0.02 | 0.03 0.00 | -2.38 -2.38", "N7 | -0.20 -2.87 1.46 | 0.01 0.07 -0.02 | 0.03 0.00 | -2.38 -2.38", "N8 | 3.27 -0.40 1.46 | -0.05 -0.03 -0.01 | 0.03 0.00 | -2.38 -2.38", "N9 | 3.27 -0.40 -1.46 | -0.05 -0.03 0.01 | 0.03 0.00 | -2.38 -2.38"]}, "curves_in_HSE06": {"columns": "x | Q in u½Å | the cell's energy in eV above its own minimum, of Al_Si–v_N(+1) | of Al_Si–v_N(0). Brackets mark a point that the curve leaves out, as one charge's electrons are changing their state there or before it, and a dash one that wasn't obtained.", "points": ["-1.72 | -5.02 | 2.558 | (7.154)", "-1.23 | -3.59 | 1.383 | 5.581", "-0.78 | -2.29 | 0.584 | 3.922", "-0.37 | -1.07 | 0.132 | 2.508", "0.00 | 0.00 | 0.000 | 1.452", "0.25 | 0.73 | 0.066 | 0.862", "0.50 | 1.46 | 0.264 | 0.405", "0.75 | 2.19 | 0.582 | 0.107", "1.00 | 2.91 | (0.695) | 0.000", "1.29 | 3.76 | (0.850) | 0.165", "1.55 | 4.51 | (1.300) | 0.625", "1.80 | 5.24 | (2.095) | 1.429", "2.04 | 5.95 | (3.295) | 2.638"]}, "host_crystal": {"primitive_cell_Å": ["0.0000 0.0000 -2.9061", "3.8027 -6.5865 0.0000", "-7.6055 0.0000 0.0000"], "supercell_matrix": [[0, 2, 1], [0, 1, -1], [-4, -1, 0]], "nearest_image_Å": 13.2, "means_over_directions_in_r²SCAN": {"optical_permittivity": 4.02, "static_permittivity": 7.75, "mean_longitudinal_optical_phonon_meV": 130}, "masses_of_one_band_and_valley_in_HSE06": {"electron": {"density_of_states": 0.71, "harmonic_mean": 0.47}, "hole": {"density_of_states": 1.0, "harmonic_mean": 0.96}}}, "notes_on_the_results": {"notes_with_values_in_HSE06_unless_they_name_another_method": ["Al_Si–v_N(+1) is never the lowest charge (a negative U), by at least 0.47 eV: +2 and 0 are equal at 0.96 eV from the valence band's edge.", "In HISS the carrier changes its orbital on the defect between the minima. The curves keep to one orbital, so barriers beyond that change are less sure.", "In r²SCAN the level lies outside the gap, so one of the two charges would give up its carrier to a band."]}, "run_times": ["HSE06 relaxation and search for lower electronic states in our DFT code, 3 runs (167 atoms): 16 to 18 s each on one H100.", "HSE06 in our DFT code: both charges' relaxations, the points of both curves, and the searches for lower electronic states (167 atoms): 119 s on one H100.", "HSE06 relaxation of the perfect supercell, and band edges in the primitive cell, in our DFT code (168 atoms): 27 s on one H200.", "HSE06 electron–phonon couplings with the band edges in our DFT code (167 atoms): 67 s on one H100.", "DD-r²SCAN in our DFT code: both charges' relaxations, the points of both curves, and the searches for lower electronic states (167 atoms): 244 s on one H100.", "DD-r²SCAN relaxation of the perfect supercell, and band edges in the primitive cell, in our DFT code (168 atoms): 17 s on one H200.", "HISS in our DFT code: both charges' relaxations, the points of both curves, and the searches for lower electronic states (167 atoms): 187 s on one H100.", "HISS relaxation of the perfect supercell, and band edges in the primitive cell, in our DFT code (168 atoms): 37 s on one H200.", "r²SCAN in our DFT code: both charges' relaxations, the points of both curves, and the searches for lower electronic states (167 atoms): 601 s on 32 vCPUs (AMD EPYC 9755).", "r²SCAN relaxation of the perfect supercell, and band edges in the primitive cell, in our DFT code (168 atoms): 12 s on 32 vCPUs (AMD EPYC)."]}